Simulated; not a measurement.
{"formula": "MgPdF6", "space_group": "R-3", "property": "electronic permittivity and Born charges", "method": {"name": "HSE06 perturbation theory, with the ions held, on the structure from r²SCAN", "program": "dft", "known_error": "In our tests of HSE06 on 19 crystals without moments, the electronic permittivity was typically 2% from the measured one, and at worst 35% too low."}, "notes": ["The indices and the reflectance, at normal incidence, hold well below the gap and above the vibrations, and the polarisability is by Clausius and Mossotti's relation. A single permittivity is a mean over directions, and the single index and the reflectance follow from the mean electronic permittivity. The principal indices are listed lowest first, and the birefringence is their spread.", "Tensors have x along a and y in the plane of a and b, and a Born tensor is that of the atom at its site's listed position, with a row for each direction of the field.", "The structure's stability wasn't tested in HSE06.", "The remaining notes are on the crystal's structure and ground state.", "In our tests on compounds of Rh, Ir, Pd, Pt or Au with oxygen or a halogen, the gap in r²SCAN was typically 30 to 50% narrower than HSE06's, which may itself be too wide."], "values": {"electronic_permittivity": 2.62, "refractive_index": 1.62, "principal_refractive_indices": [1.614, 1.614, 1.631], "birefringence": 0.018, "reflectance_below_the_gap": 0.056, "electronic_polarisability_Å3_per_formula_unit": 8.04, "electronic_permittivity_tensor": [[2.6, 0, 0], [0, 2.6, 0], [0, 0, 2.66]], "born_charges_e": [{"site": "Mg", "mean": 2.56, "tensor": [[2.43, -0.64, 0], [0.64, 2.43, 0], [0, 0, 2.82]]}, {"site": "Pd", "mean": 3.14, "tensor": [[3.16, 0.06, 0], [-0.06, 3.16, 0], [0, 0, 3.11]]}, {"site": "F", "mean": -0.95, "tensor": [[-0.95, -0.32, 0.49], [-0.51, -0.92, 0.52], [0.54, 0.42, -0.99]]}]}, "structure": {"cell": {"a": 4.953, "c": 13.546}, "sites": [["Mg", "3a", 0, 0, 0], ["Pd", "3b", 0, 0, 0.5], ["F", "18f", 0.009, 0.3634, 0.2488]], "relaxed_in": "r²SCAN", "starting_structure": "a measured one from the Crystallography Open Database"}, "ground_state": {"method": "r²SCAN", "program": "dft", "energy_above_hull_meV_per_atom": 0, "magnetic_order": "none"}, "run_times": {"this_property": ["HSE06 single point (8 atoms, 4×4×4 k-mesh): 7 s on 16 vCPUs (AMD EPYC).", "HSE06 DFPT permittivity and Born charges with their ground state (8 atoms, 4×4×4 k-mesh): 98 s on 16 vCPUs (AMD EPYC).", "Together these used 28 vCPU-minutes."]}}